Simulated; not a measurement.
{"formula": "BeS", "space_group": "F-43m", "property": "phonon spectrum", "method": {"name": "harmonic phonons by finite displacements in r²SCAN", "program": "The DFT code for the forces and phonopy 4.13 for the interpolation, with our own scripts for the force constants and sums", "known_error": "In our tests of r²SCAN on insulators without moments, the highest optical frequency at Γ, without any longitudinal shift, was typically 1.3% from the measured one (91 crystals) and the entropy at 298 K 1.2% (62), with nine in ten within about 6 and 4%, but one soft polar mode was 30% too low."}, "notes": ["The force constants are from frozen waves at 16 distinct wavevectors, on a superlattice that is at least 20 Å across.", "The LO–TO splitting is from Born charges and ε∞ found by perturbation theory with r²SCAN.", "The optical frequencies at Γ are without the shift of the longitudinal modes.", "The sums over the modes are given whether or not the crystal survives to each temperature, and leave out anharmonicity and thermal expansion.", "An instability between the calculated wavevectors could be missed, as could a weak one to a uniform strain.", "The Debye temperature is that of a Debye spectrum with the same mean frequency, and can lie far from the usual one, which rests on the sound waves.", "The dispersion's lines are in the reciprocal axes of the conventional cell, and run from Γ up to the wave that doubles the primitive cell. A point with * is interpolated, which is least sure for the lowest branches, and can make a real mode imaginary. At ζ = 0 the longitudinal modes have their shift for that direction.", "The remaining notes are on the crystal's structure and ground state.", "The gap in r²SCAN is typically 20 to 30% too narrow, by our tests."], "values": {"has_imaginary_modes": false, "highest_frequency_cm-1": 674, "optical_frequencies_at_gamma_cm-1": [564, 564, 564], "highest_longitudinal_frequency_at_gamma_cm-1": 674, "frequencies_at_zone_boundary_cm-1": {"L": [170, 170, 378, 542, 542, 617], "X": [242, 242, 378, 504, 504, 664]}, "dispersion_cm-1": {"(ζ, 0, 0)": {"ζ = 0": [0, 0, 0, 564, 564, 674], "ζ = 1/4*": [99, 99, 140, 553, 553, 672], "ζ = 1/2*": [180, 180, 262, 529, 529, 670], "ζ = 3/4*": [226, 226, 347, 511, 511, 665], "ζ = 1": [242, 242, 378, 504, 504, 664]}, "(ζ, ζ, 0)": {"ζ = 0": [0, 0, 0, 564, 564, 674], "ζ = 1/4*": [106, 144, 202, 551, 554, 655], "ζ = 1/2*": [188, 262, 317, 532, 538, 604], "ζ = 3/4*": [230, 306, 348, 512, 520, 612], "ζ = 1": [242, 242, 378, 504, 504, 664]}, "(ζ, ζ, ζ)": {"ζ = 0": [0, 0, 0, 564, 564, 674], "ζ = 1/8*": [72, 72, 139, 559, 559, 667], "ζ = 1/4*": [129, 129, 258, 549, 549, 650], "ζ = 3/8*": [160, 160, 345, 544, 544, 628], "ζ = 1/2": [170, 170, 378, 542, 542, 617]}}, "density_of_states": {"bin_width_cm-1": 40, "percent_of_modes": [0, 0, 1, 3, 8, 11, 9, 6, 10, 2, 0, 0, 9, 25, 4, 8, 5]}, "mean_frequency_cm-1": 406, "mean_frequency_by_element_cm-1": {"Be": 512, "S": 300}, "debye_temperature_of_the_mean_frequency_K": 778, "widest_gap_cm-1": 126, "branch_groups": [{"branches": 3, "range_cm-1": [0, 378], "kinetic_energy_percent": {"S": 85, "Be": 15}}, {"branches": 2, "range_cm-1": [504, 564], "kinetic_energy_percent": {"Be": 81, "S": 19}}, {"branches": 1, "range_cm-1": [579, 674], "kinetic_energy_percent": {"Be": 93}}], "zero_point_energy_meV_per_atom": 75.5, "vibrational_free_energy_meV_per_atom": {"50 K": 75, "100 K": 75, "200 K": 69, "298 K": 57, "600 K": -13, "1000 K": -162}, "vibrational_entropy_J_per_K_mol_atoms": {"50 K": 0.3, "100 K": 2.3, "200 K": 8.5, "298 K": 14.8, "600 K": 29.3, "1000 K": 41.4}, "isochoric_heat_capacity_J_per_K_mol_atoms": {"50 K": 1.1, "100 K": 5.3, "200 K": 13.3, "298 K": 18.0, "600 K": 22.8, "1000 K": 24.1}, "isochoric_specific_heat_at_298_K_J_per_g_K": 0.876, "mean_on_site_force_constant_N_per_m": {"Be": 148, "S": 199}, "rms_displacement_along_one_axis_at_298_K_Å": {"Be": 0.084, "S": 0.07}, "rms_displacement_along_one_axis_at_0_K_Å": {"Be": 0.065, "S": 0.046}}, "measured": ["Measured: heat capacity 34 J/(mol K) (298 K).", "Measured: heat capacity 34 J/(mol K), or 17 J/(K·mol of atoms) (298 K).", "Measured: standard entropy 34 J/(mol K) (cubic).", "Measured: standard entropy 34 J/(mol K) (298 K).", "Measured: standard entropy 8.4 cal/(mol K) (298 K)."], "structure": {"cell": {"a": 4.869}, "sites": [["Be", "4a", 0, 0, 0], ["S", "4c", 0.25, 0.25, 0.25]], "relaxed_in": "r²SCAN", "starting_structure": "a measured one from the Crystallography Open Database"}, "ground_state": {"method": "r²SCAN", "program": "dft", "energy_above_hull_meV_per_atom": 0, "magnetic_order": "none"}, "notes_on_the_results": {"notes": ["The zone's boundary is listed only where a wave doubles the cell. The softest mode there has 80% of its kinetic energy on S and 20% on Be, and moves the atoms mostly across the wavevector."]}, "run_times": {"this_property": ["r²SCAN single point, 46 runs: from 1 s (2 atoms, 864 k-points) to 33 s (12 atoms, 144 k-points) on 4 vCPUs, summing to 10 min.", "r²SCAN DFPT permittivity and Born charges with their ground state (2 atoms, 7×7×7 k-mesh, 8×8×8 k-mesh for the field's response in a reduced basis): 6 s on 4 vCPUs (AMD EPYC).", "phonopy, phonon spectrum and thermal properties from given force constants (2 atoms): 3 s on 4 vCPUs (AMD EPYC).", "phonopy, phonon density of states from given force constants (2 atoms): 3 s on 4 vCPUs (AMD EPYC).", "phonopy, phonon dispersion from given force constants (2 atoms): 2 s on 4 vCPUs (AMD EPYC).", "Together these used 42 vCPU-minutes."]}}